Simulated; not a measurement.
{"formula": "Zr3RhCu2", "space_group": "Cmmm", "property": "Bader charges", "method": {"name": "r²SCAN, with Bader's analysis of the density", "program": "our DFT code", "known_error": "In our tests on over 100 crystals, our DFT code's and VASP's mean charges of an element differed by 0.01 e in the median, and by about 0.3 e at most, in perchlorates, where our DFT code's match a calculation with all the electrons."}, "notes": ["A Bader charge is not an oxidation state: in a salt it's usually smaller, and in an alloy it also counts how the atoms share the space.", "Our own script averages the atoms' charges, and gives any maximum of the density on a bond between two like atoms of a non-metal or metalloid to those atoms.", "Electrons between the atoms, as in an electride, count as an atom's unless the density has a maximum there."], "structure": {"cell": {"a": 4.58, "b": 13.706, "c": 3.327}, "sites": [["Zr", "2a", 0, 0, 0], ["Zr", "4i", 0, 0.3351, 0], ["Rh", "2c", 0.5, 0, 0.5], ["Cu", "4j", 0, 0.1726, 0.5]], "relaxed_in": "r²SCAN", "starting_structure": "a calculated one from the Alexandria database"}, "values": {"mean_charges_e": {"Zr": 1.38, "Rh": -1.84, "Cu": -1.15}, "mean_basin_volumes_Å3": {"Zr": 14.9, "Rh": 23.1, "Cu": 18.3}}, "ground_state": {"method": "r²SCAN", "program": "our DFT code", "energy_above_hull_meV_per_atom": 57, "magnetic_order": "none"}, "run_times": {"this_property": ["Our DFT code, r²SCAN single point with Bader charges (6 atoms, 864 k-points): 27 s on 4 vCPUs (AMD EPYC)."]}}